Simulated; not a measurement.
{"formula": "ZrCu6In6", "space_group": "Immm", "property": "relaxed structure and formation energy", "method": {"name": "r²SCAN", "program": "dft", "known_error": "On alloys and other crystals with few anions or none in our tests, it missed measured formation enthalpies by 0.05 eV per atom and volumes by 1.5% on average. Its competing phases and elements may have used any of our builds. Put on one zero, their energies agreed within 0.13 meV per atom in nine of ten, but about one magnetic run in fifty ended in another state."}, "notes": ["A learned potential took the relaxation's first steps, and DFT finished it. No distortion of lower symmetry was looked for, except any that an order of spins or orbitals brings, so the crystal may be unstable against one.", "The hull is built from a list of measured and predicted phases of these elements, in the same method. Most of those were relaxed by a learned potential and then loosely by DFT, which in a few left the potential's cell as it was.", "In our tests the cohesive energies of 22 transition metals missed by 0.4 eV per atom on average, and a compound carries its elements' errors in proportion.", "The states at the Fermi level are averaged over about 0.1 eV.", "A label such as Cu1 counts that element's sites, in the structure's order.", "The formation energy is relative to ω-Zr (lower in r²SCAN than its usual form), fcc Cu and tetragonal In.", "Our list of phases has no other structure of this formula, so none was compared."], "structure": {"cell": {"a": 5.417, "b": 8.996, "c": 9.045}, "sites": [["Zr", "2a", 0, 0, 0], ["Cu", "4h", 0, 0.2563, 0.5], ["Cu", "8k", 0.25, 0.25, 0.25], ["In", "4g", 0, 0.3354, 0], ["In", "4i", 0, 0, 0.3372], ["In", "4j", 0.5, 0, 0.1697]], "relaxed_in": "r²SCAN", "before_relaxation": {"source": "a guess, made by putting other elements into another crystal's structure, and relaxing or resizing it with learned potentials", "space_group": "Immm", "cell": {"a": 5.385, "b": 8.941, "c": 9.059}, "sites": [["Zr", "2a", 0, 0, 0], ["Cu", "4h", 0, 0.257, 0.5], ["Cu", "8k", 0.25, 0.25, 0.25], ["In", "4g", 0, 0.3366, 0], ["In", "4i", 0, 0, 0.3373], ["In", "4j", 0.5, 0, 0.17]]}}, "values": {"formation_energy_eV_per_atom": -0.129, "energy_above_hull_meV_per_atom": 7, "cohesive_energy_eV_per_atom": 3.47, "band_gap_eV": 0.0, "states_at_fermi_level_per_eV_per_atom": 0.24, "unenhanced_sommerfeld_coefficient_mJ_per_K2_per_mol_of_atoms": 0.57, "density_g_per_cm3": 8.75, "volume_Å3_per_atom": 16.95, "magnetic_order": "none", "dimensions_of_bonding": 3, "is_polar": false, "nearest_neighbours_Å": {"Cu–Cu": 2.64, "Cu–In": 2.68, "Zr–In": 3.02}, "neighbours": {"Zr": "8 In (2 at 3.02, 2 at 3.05 and 4 at 3.11 Å) and 12 Cu (8 at 3.46 and 4 at 3.48 Å)", "Cu1": "4 Cu at 2.64 Å, 6 In (2 at 2.68, 2 at 2.74 and 2 at 2.83 Å) and 2 Zr at 3.48 Å [distorted icosahedron]", "Cu2": "4 Cu (2 at 2.64 and 2 at 2.71 Å), 6 In (2 at 2.72, 2 at 2.74 and 2 at 2.75 Å) and 2 Zr at 3.46 Å [distorted icosahedron]", "In1": "6 Cu (4 at 2.75 and 2 at 2.83 Å), 7 In (1 at 2.96, 2 at 3.33 and 4 at 3.42 Å) and 1 Zr at 3.02 Å", "In2": "6 Cu at 2.74 Å, 7 In (1 at 2.94, 2 at 3.10 and 4 at 3.42 Å) and 1 Zr at 3.05 Å", "In3": "6 Cu (2 at 2.68 and 4 at 2.72 Å), 5 In (1 at 3.07, 2 at 3.10 and 2 at 3.33 Å) and 2 Zr at 3.11 Å"}, "lowest_mixture_of_other_formulas": [{"formula": "ZrCu8In3", "space_group": "R3m", "share_of_atoms": 0.477, "formation_energy_eV_per_atom": -0.121, "structure_is_from": "Alexandria"}, {"formula": "CuIn2", "space_group": "Fm-3m", "share_of_atoms": 0.374, "formation_energy_eV_per_atom": -0.078, "structure_is_by_analogy": true}, {"formula": "Zr2CuIn5", "space_group": "P4_2/mnm", "share_of_atoms": 0.148, "formation_energy_eV_per_atom": -0.335, "structure_is_by_analogy": true}], "energy_above_that_mixture_meV_per_atom": 7}, "notes_on_the_results": {"notes": ["The relaxed crystal is itself among the listed phases, one built by analogy with a form of ZrCu₆Al₆.", "No lower state came from starting with parallel or opposed spins."]}, "run_times": {"relaxation_and_ground_state": ["The learned potential PET-MAD, first guess at the structure, which DFT may not use (13 atoms): 11 s on 4 vCPUs (AMD EPYC).", "r²SCAN single point, 6 runs (13 atoms): from 13 s (160 k-points, light settings) to 27 s (160 k-points, spin-polarised, light settings) on 4 vCPUs (AMD EPYC), summing to 2.0 min.", "r²SCAN single point, 4 runs: from 13 s (13 atoms, 384 k-points) to 28 s (26 atoms, 80 k-points, spin-polarised, light settings) on 16 vCPUs (AMD EPYC), summing to 92 s.", "r²SCAN relaxation (13 atoms, 180 k-points, 5 steps): 12 s on 16 vCPUs (AMD EPYC).", "r²SCAN single point with band energies (13 atoms, 180 k-points, bands at 195 k-points): 15 s on 16 vCPUs (AMD EPYC).", "Together these used 41 vCPU-minutes."]}}